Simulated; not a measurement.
{"material": "amorphous SiO₂/largely crystalline HfO₂ with an oxide layer of 50% Hg and 50% La", "family": "dipole layers between amorphous silica and largely crystalline hafnia", "design": {"dopant": "La", "codopant": "Hg", "share": 50}, "added_cations_1e14_per_cm2": {"Hg": 3.63, "La": 3.63}, "method": "Learned potentials made this structure. NEP89 quenched the two films, and PET-MAD relaxed them, and then, with every mass set to 25 u, melted the middle of the stack at 5000 K, held it at 3200 K for 4.5 ps, cooled it to 1400 K in 9 ps and then to 100 K, and relaxed it. r²SCAN at 500 eV (PAW, Γ point, dipole correction) then relaxed it for up to 12 steps, towards 0.12 eV/Å. Atoms tagged 0 stayed where the potentials put them, and those tagged 2 moved as one body. The undoped stacks' and crystalline oxides' values were calculated beforehand in the DFT code, with the same PAW files. A threshold shift is the vacuum step of a blank, which is the same stack with a layer of HfO₂, less this stack's.", "check_against_measurements": "This method missed its check: for six elements, differences between mean shifts were 0.32 V off, where 0.25 was allowed and predicting no change gives 0.44. That supports a large change's direction, and not its size. The other quantities are unchecked. No measured shift was compared for Hg.", "limits": "There is no silicon channel, gate metal or fixed charge, and the layer was put at the interface by hand. The potentials have no explicit long-range electrostatics. PET-MAD's energies favour large dipoles more than r²SCAN's do, so it probably exaggerates differences between layers. The slab's free faces can set its gap. The melt's height is fixed by an assumed volume for each oxide, which the added thickness mostly repeats.", "note": "This is one small glass. Its step scatters from glass to glass by 0.6 to 1.2 V, depending on the layer, so only the mean of many is a prediction. A state's shares are as the DFT code divides it among the atoms, and another division would give other shares.", "zero_of_the_shifts": "The blank only adds HfO₂ to HfO₂, which should shift nothing, yet its vacuum step lies 0.26 ± 0.05 V from that of the stack with no layer, for an unknown cause. So the zero of these shifts is unsure by about that much, and those from the blank were mostly more negative than the measured ones.", "r2SCAN": {"vacuum_step_hafnia_less_silica_eV": -0.955, "slab_gap_eV": 0.624, "highest_filled_state_shares": {"O": 0.95, "Si": 0.0, "Hf": 0.04, "Hg": 0.0, "La": 0.0}, "lowest_empty_state_shares": {"O": 0.63, "Si": 0.01, "Hf": 0.01, "Hg": 0.34, "La": 0.01}, "threshold_shift_V": -0.836, "largest_force_left_eV_per_angstrom": 0.431, "dopants": {"Hg": {"effective_coordination_number": 2.29, "oxygen_bond_angstrom": 2.096, "share_of_its_oxygens_on_Si": 0.33, "share_of_its_oxygens_on_Hf": 0.67}, "La": {"effective_coordination_number": 5.66, "oxygen_bond_angstrom": 2.448, "share_of_its_oxygens_on_Si": 0.24, "share_of_its_oxygens_on_Hf": 0.76}}, "Si_O_Si_bridges": 44, "oxygens_on_one_Si": 8, "O_O_bonds": 0}, "structure_from_the_learned_potentials": {"cell_angstrom": [10.5, 10.5, 29.0], "elements": "O O Si O Si O Si O O O O Si O Si O O Si O O O O O O Si O O O O Si O O O Si Si Si O O Si O O Si O Si O O Si Si O O Si O Si Si O Si Si O O O O O O O O O O O Si O O Si Si Hf O O Hf O Hf Hf O O O O O O Hf O Hf O O O O O Hf Hf O Hf Hf O O Hf Hf O O Hf Hf Hf O O Hf O Hf O O O O O O Hf Hf O O O Hf O Hf O O O O O O O O O O O O Hf O O O Hf Hf O O Hg La O O O O O Hg O Hg O O La La La Hg", "tags": "111000110001001010101111110011110111101001001100010100001011100110110101222222112212222211212222122111211211212111222212121211211121111121121121111111111111111111", "positions_angstrom": [[7.376, 2.94, 10.484], [3.449, 5.645, 9.876], [1.85, 8.239, 10.782], [10.055, 2.446, 8.851], [4.059, 4.326, 5.901], [10.076, 6.903, 7.692], [3.392, 5.86, 11.503], [10.403, 0.964, 12.096], [9.13, 8.247, 5.814], [6.52, 6.773, 7.656], [8.006, 0.011, 5.746], [4.659, 9.513, 10.494], [5.602, 4.932, 5.835], [1.937, 6.441, 5.593], [1.239, 7.345, 9.601], [5.473, 0.71, 6.483], [6.378, 5.738, 11.683], [7.048, 4.171, 7.888], [7.322, 7.01, 12.035], [9.766, 10.467, 7.599], [9.119, 0.273, 9.998], [5.59, 8.378, 9.763], [5.0, 9.738, 12.051], [3.357, 1.528, 9.428], [4.566, 0.499, 9.796], [9.89, 6.687, 11.52], [3.003, 5.303, 5.055], [2.064, 6.485, 7.218], [9.873, 10.177, 11.297], [1.614, 2.431, 13.268], [1.35, 4.332, 8.946], [5.239, 2.348, 11.941], [3.913, 1.186, 6.327], [8.636, 7.6, 11.21], [7.547, 4.22, 9.466], [4.89, 6.284, 11.98], [2.352, 7.142, 11.885], [9.46, 9.825, 6.109], [6.607, 5.383, 10.119], [7.665, 1.368, 7.94], [1.809, 9.397, 5.85], [8.12, 7.752, 9.644], [6.841, 5.403, 6.832], [6.835, 9.361, 7.859], [8.793, 9.109, 11.881], [10.488, 3.775, 9.622], [6.793, 7.977, 8.714], [0.389, 10.054, 5.325], [3.007, 0.001, 5.618], [7.708, 1.743, 14.75], [3.948, 2.685, 5.609], [2.997, 4.424, 8.902], [1.074, 7.456, 8.053], [0.328, 6.162, 5.288], [9.141, 1.09, 8.615], [9.542, 6.713, 6.166], [2.107, 1.447, 10.562], [3.537, 4.511, 7.382], [8.201, 0.237, 15.215], [8.813, 2.748, 15.394], [9.13, 4.668, 9.526], [3.166, 1.264, 7.773], [1.465, 8.93, 7.413], [0.341, 3.402, 11.182], [3.147, 8.988, 10.256], [2.218, 7.992, 5.088], [0.736, 9.303, 11.169], [6.752, 2.856, 12.046], [8.254, 5.712, 6.053], [3.717, 3.102, 9.503], [6.946, 0.243, 6.989], [1.112, 2.031, 11.804], [9.807, 8.893, 23.508], [2.803, 2.396, 21.939], [8.052, 4.8, 23.934], [8.056, 0.985, 22.419], [9.802, 2.398, 21.936], [4.554, 0.985, 22.422], [4.783, 2.004, 16.771], [9.567, 8.051, 16.165], [2.804, 7.643, 21.923], [1.055, 10.037, 23.94], [5.103, 5.747, 17.419], [8.058, 10.042, 23.94], [9.806, 5.116, 22.12], [6.306, 8.894, 23.512], [6.304, 10.37, 22.13], [1.057, 6.231, 22.402], [2.563, 1.396, 17.778], [4.58, 2.902, 18.675], [4.552, 10.041, 23.945], [10.056, 6.443, 18.29], [9.81, 7.644, 21.92], [2.806, 3.649, 23.521], [6.305, 3.652, 23.516], [8.053, 2.356, 23.892], [0.516, 4.711, 19.025], [9.804, 3.65, 23.518], [9.807, 10.37, 22.124], [8.218, 5.188, 16.829], [2.895, 2.002, 19.628], [8.578, 3.339, 17.333], [4.556, 2.354, 23.896], [3.941, 8.681, 19.008], [6.26, 6.107, 19.042], [1.055, 0.984, 22.418], [9.486, 9.991, 16.607], [9.337, 5.856, 14.351], [1.055, 7.595, 23.878], [9.855, 7.802, 19.678], [1.056, 4.794, 23.936], [9.731, 1.213, 19.52], [5.019, 0.112, 17.445], [4.634, 6.319, 20.246], [6.305, 5.117, 22.114], [8.058, 7.601, 23.874], [6.3, 2.396, 21.935], [2.807, 5.114, 22.122], [2.742, 7.293, 19.724], [8.056, 6.234, 22.4], [2.297, 5.957, 18.213], [4.557, 4.798, 23.936], [2.018, 3.706, 19.665], [2.805, 8.892, 23.51], [0.182, 4.121, 17.079], [3.229, 5.602, 16.531], [1.051, 2.351, 23.893], [1.414, 5.747, 15.356], [7.827, 1.089, 20.279], [9.738, 1.405, 17.555], [6.307, 7.647, 21.922], [1.272, 8.545, 19.151], [1.084, 1.026, 20.265], [6.965, 2.145, 17.863], [7.003, 4.321, 19.45], [8.087, 6.761, 20.219], [4.559, 7.6, 23.874], [0.787, 10.389, 16.017], [6.281, 2.562, 19.71], [2.805, 10.368, 22.127], [0.91, 6.296, 20.384], [4.669, 1.065, 20.352], [4.556, 6.233, 22.401], [10.04, 6.05, 16.246], [6.792, 4.442, 12.55], [6.745, 7.897, 18.134], [5.847, 8.685, 13.578], [0.645, 5.364, 12.992], [6.2, 2.078, 15.295], [9.559, 3.28, 19.264], [7.639, 1.976, 13.099], [3.491, 1.003, 15.341], [9.271, 9.632, 18.8], [7.711, 7.127, 14.636], [2.766, 4.686, 12.327], [4.241, 1.64, 13.545], [3.548, 7.574, 15.932], [3.444, 3.613, 16.151], [5.989, 9.666, 19.336], [1.386, 2.236, 15.766], [2.799, 9.579, 17.071], [5.671, 7.864, 16.259]]}, "structure_after_r2SCAN": {"cell_angstrom": [10.5, 10.5, 29.0], "elements": "O O Si O Si O Si O O O O Si O Si O O Si O O O O O O Si O O O O Si O O O Si Si Si O O Si O O Si O Si O O Si Si O O Si O Si Si O Si Si O O O O O O O O O O O Si O O Si Si Hf O O Hf O Hf Hf O O O O O O Hf O Hf O O O O O Hf Hf O Hf Hf O O Hf Hf O O Hf Hf Hf O O Hf O Hf O O O O O O Hf Hf O O O Hf O Hf O O O O O O O O O O O O Hf O O O Hf Hf O O Hg La O O O O O Hg O Hg O O La La La Hg", "tags": "111000110001001010101111110011110111101001001100010100001011100110110101222222112212222211212222122111211211212111222212121211211121111121121121111111111111111111", "positions_angstrom": [[7.442, 2.976, 10.394], [3.492, 5.66, 9.86], [1.868, 8.246, 10.767], [10.055, 2.446, 8.851], [4.059, 4.326, 5.901], [10.076, 6.903, 7.692], [3.441, 5.876, 11.485], [10.413, 0.971, 12.08], [9.13, 8.247, 5.814], [6.52, 6.773, 7.656], [8.006, 0.011, 5.746], [4.67, 9.522, 10.438], [5.602, 4.932, 5.835], [1.937, 6.441, 5.593], [1.258, 7.348, 9.598], [5.473, 0.71, 6.483], [6.412, 5.746, 11.683], [7.048, 4.171, 7.888], [7.351, 7.043, 12.065], [9.766, 10.467, 7.599], [9.125, 0.259, 9.994], [5.583, 8.356, 9.757], [5.043, 9.799, 11.986], [3.377, 1.533, 9.4], [4.591, 0.503, 9.749], [9.9, 6.722, 11.443], [3.003, 5.303, 5.055], [2.064, 6.485, 7.218], [9.891, 10.181, 11.285], [1.648, 2.43, 13.171], [1.372, 4.355, 8.926], [5.263, 2.413, 11.746], [3.913, 1.186, 6.327], [8.647, 7.629, 11.167], [7.595, 4.275, 9.427], [4.934, 6.303, 11.977], [2.397, 7.152, 11.86], [9.46, 9.825, 6.109], [6.69, 5.451, 10.117], [7.665, 1.368, 7.94], [1.809, 9.397, 5.85], [8.126, 7.788, 9.633], [6.841, 5.403, 6.832], [6.835, 9.361, 7.859], [8.812, 9.114, 11.899], [10.505, 3.792, 9.562], [6.793, 7.977, 8.714], [0.389, 10.054, 5.325], [3.007, 0.001, 5.618], [7.724, 1.7, 14.52], [3.948, 2.685, 5.609], [3.018, 4.436, 8.898], [1.074, 7.456, 8.053], [0.328, 6.162, 5.288], [9.141, 1.09, 8.615], [9.542, 6.713, 6.166], [2.109, 1.418, 10.511], [3.537, 4.511, 7.382], [8.283, 0.212, 14.958], [8.715, 2.779, 15.212], [9.177, 4.719, 9.463], [3.166, 1.264, 7.773], [1.465, 8.93, 7.413], [0.358, 3.394, 11.121], [3.152, 9.017, 10.241], [2.218, 7.992, 5.088], [0.751, 9.303, 11.179], [6.782, 2.866, 11.912], [8.254, 5.712, 6.053], [3.714, 3.107, 9.505], [6.946, 0.243, 6.989], [1.122, 2.017, 11.722], [10.058, 8.682, 23.088], [3.055, 2.185, 21.519], [8.304, 4.589, 23.515], [8.307, 0.775, 22.0], [10.053, 2.187, 21.516], [4.806, 0.775, 22.003], [4.834, 1.763, 16.482], [9.489, 7.993, 15.771], [3.055, 7.433, 21.503], [1.306, 9.827, 23.52], [5.224, 5.678, 16.965], [8.31, 9.831, 23.521], [10.057, 4.906, 21.7], [6.557, 8.684, 23.092], [6.555, 10.16, 21.711], [1.308, 6.021, 21.983], [2.758, 1.172, 17.45], [4.721, 2.764, 18.342], [4.803, 9.83, 23.526], [10.379, 6.478, 17.869], [10.062, 7.433, 21.5], [3.057, 3.438, 23.101], [6.556, 3.442, 23.096], [8.304, 2.145, 23.472], [0.697, 4.621, 18.627], [10.055, 3.439, 23.098], [10.058, 10.16, 21.704], [8.181, 5.181, 16.92], [3.073, 1.866, 19.3], [8.585, 3.234, 17.19], [4.808, 2.143, 23.476], [4.212, 8.348, 18.416], [6.786, 5.88, 18.542], [1.307, 0.774, 21.998], [9.55, 9.949, 16.357], [9.263, 5.756, 14.135], [1.306, 7.385, 23.459], [10.235, 7.755, 19.33], [1.307, 4.583, 23.516], [9.954, 1.158, 19.234], [5.158, -0.11, 17.097], [5.012, 6.133, 19.752], [6.556, 4.906, 21.695], [8.309, 7.391, 23.454], [6.552, 2.186, 21.516], [3.058, 4.903, 21.702], [3.091, 6.997, 19.321], [8.307, 6.024, 21.981], [2.519, 5.757, 17.782], [4.808, 4.588, 23.517], [2.144, 3.538, 19.226], [3.056, 8.682, 23.091], [0.148, 4.042, 16.706], [3.267, 5.386, 16.025], [1.302, 2.14, 23.473], [1.418, 5.739, 15.135], [8.042, 0.901, 19.874], [9.863, 1.346, 17.251], [6.558, 7.436, 21.502], [1.624, 8.398, 18.823], [1.318, 0.84, 19.866], [7.068, 1.858, 17.526], [7.25, 4.014, 19.008], [8.325, 6.61, 19.688], [4.81, 7.39, 23.454], [0.846, 10.2, 15.738], [6.416, 2.304, 19.367], [3.056, 10.158, 21.707], [1.183, 6.138, 19.959], [4.879, 0.82, 19.915], [4.807, 6.022, 21.981], [9.955, 5.915, 15.973], [6.819, 4.426, 12.506], [7.037, 7.754, 17.485], [5.584, 8.923, 13.733], [0.636, 5.314, 12.819], [6.186, 1.928, 14.997], [9.769, 3.197, 18.979], [7.694, 1.932, 12.883], [3.547, 0.784, 15.025], [9.542, 9.511, 18.459], [8.037, 7.64, 14.204], [2.825, 4.694, 12.306], [4.241, 1.625, 13.278], [3.817, 7.247, 15.122], [3.475, 3.438, 15.832], [6.162, 9.417, 18.982], [1.416, 2.064, 15.526], [2.89, 9.42, 16.766], [5.651, 7.522, 16.011]]}, "run_times": ["melt and quench of 2 cells with the learned potential PET-MAD, 64 runs (162 atoms): 2,483 to 5,645 s each on 4 vCPUs (AMD EPYC, Intel Xeon).", "r²SCAN relaxation, 117 runs (162 atoms): 129 to 1,489 s each on 16 vCPUs (AMD EPYC, Intel Xeon).", "HSE06 single point, 3 runs (162 atoms): 426 to 849 s each on 16 vCPUs (AMD EPYC, Intel Xeon)."]}